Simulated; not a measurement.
{"formula": "Y2RhIr", "space_group": "P4/mmm", "property": "relaxed structure and formation energy", "method": {"name": "r²SCAN", "program": "our DFT code", "known_error": "On alloys and other crystals with few anions or none in our tests, it missed measured formation enthalpies by 0.05 eV per atom and volumes by 1.5% on average. Its competing phases and elements may have used any of our builds. Put on one zero, their energies agreed within 0.13 meV per atom in nine of ten, but about one magnetic run in fifty ended in another state."}, "notes": ["A learned potential took the relaxation's first steps, and DFT finished it. No distortion of lower symmetry was looked for, except any that an order of spins or orbitals brings, so the crystal may be unstable against one.", "The values with spin–orbit coupling rest on a further run, with no atom moved and the spins started along c. All the others leave it out. In our tests on six compounds, our DFT code and VASP differed by 0.01 eV per atom on average in the coupling's effect on the formation energy.", "The hull is built from a list of measured and predicted phases of these elements, in the same method. Most of those were relaxed by a learned potential and then loosely by DFT, which in a few left the potential's cell as it was.", "In our tests the cohesive energies of 22 transition metals missed by 0.4 eV per atom on average, and a compound carries its elements' errors in proportion.", "The states at the Fermi level are averaged over about 0.1 eV.", "The formation energy is relative to hcp Y (ferromagnetic in r²SCAN, unlike the real metal; the moments lower that metal by about 40 meV per Y atom), fcc Rh and fcc Ir."], "caution": "Some of these results are doubtful; see the notes after them.", "values": {"formation_energy_eV_per_atom": -0.875, "energy_above_hull_meV_per_atom": 16, "cohesive_energy_eV_per_atom": 6.08, "band_gap_eV": 0.0, "states_at_fermi_level_per_eV_per_atom": 0.3, "unenhanced_sommerfeld_coefficient_mJ_per_K2_per_mol_of_atoms": 0.72, "density_g_per_cm3": 9.84, "volume_Å3_per_atom": 19.94, "magnetic_order": "ferromagnetic", "kind_of_order_is_decided_in_this_method": true, "net_moment_μB_per_formula_unit": 0.15, "formation_energy_with_spin_orbit_eV_per_atom": -0.861, "band_gap_with_spin_orbit_eV": 0.0, "states_at_fermi_level_with_spin_orbit_per_eV_per_atom": 0.31, "dimensions_of_bonding": 3, "is_polar": false, "nearest_neighbours_Å": {"Y–Ir": 2.95, "Y–Rh": 2.96}, "neighbours": {"Y": "4 Ir at 2.95 Å, 4 Rh at 2.96 Å and 6 Y (1 at 3.40, 4 at 3.42 and 1 at 3.43 Å)", "Rh": "8 Y at 2.96 Å, 2 Ir at 3.41 Å and 4 Rh at 3.42 Å", "Ir": "8 Y at 2.95 Å, 2 Rh at 3.41 Å and 4 Ir at 3.42 Å"}, "lowest_mixture_of_other_formulas": [{"formula": "Y3Rh2Ir", "space_group": "P-3m1", "share_of_atoms": 0.6, "formation_energy_eV_per_atom": -0.886, "structure_is_from": "Alexandria"}, {"formula": "Y4RhIr3", "space_group": "P4/mmm", "share_of_atoms": 0.4, "formation_energy_eV_per_atom": -0.875, "structure_is_from": "Alexandria"}], "energy_above_that_mixture_meV_per_atom": 6}, "structure": {"cell": {"a": 3.419, "c": 6.825}, "sites": [["Y", "2g", 0, 0, 0.2512], ["Rh", "1c", 0.5, 0.5, 0], ["Ir", "1d", 0.5, 0.5, 0.5]], "relaxed_in": "r²SCAN", "before_relaxation": {"source": "a calculated one from the Open Quantum Materials Database", "space_group": "P4/mmm", "cell": {"a": 3.406, "c": 6.983}, "sites": [["Y", "2g", 0, 0, 0.2511], ["Rh", "1c", 0.5, 0.5, 0], ["Ir", "1d", 0.5, 0.5, 0.5]]}}, "notes_on_the_results": {"notes": ["The crystal lies 16 meV per atom above another structure of this formula, one from the Materials Project in space group Fm-3m. That structure has a formation energy of −0.891 eV per atom and 19.9 Å³ per atom, and is listed with 4 atoms in its primitive cell. On its own mesh of k-points, that structure's gap is zero in r²SCAN.", "DFT often gives a metal weak moments that the real one lacks, so this one's may not be real."]}, "run_times": {"relaxation_and_ground_state": ["The learned potential PET-MAD, first guess at the structure, which DFT may not use (4 atoms): 18 s on 4 vCPUs (Intel Xeon).", "Our DFT code, r²SCAN single point, 10 runs: from 4 s (4 atoms, 384 k-points, light settings) to 28 s (8 atoms, 250 k-points, spin-polarised, light settings) on 4 vCPUs (Intel Xeon), summing to 2.0 min.", "Our DFT code, r²SCAN single point (8 atoms, 1,372 k-points, spin-polarised): 52 s on 16 vCPUs (Intel Xeon).", "Our DFT code, r²SCAN relaxation, 2 runs (4 atoms, 486 k-points, spin-polarised): 31 s (6 steps) and 34 s (7 steps) on 4 vCPUs (Intel Xeon).", "Our DFT code, r²SCAN relaxation, 2 runs (4 atoms, spin-polarised, 5 steps): 28 s (2,744 k-points) and 30 s (2,700 k-points) on 16 vCPUs (Intel Xeon).", "Our DFT code, r²SCAN single point (8 atoms, 200 k-points, spin-polarised, light settings): 13 s on 4 vCPUs (Intel Xeon).", "Our DFT code, r²SCAN single point (16 atoms, 144 k-points, spin-polarised, light settings): 41 s on 16 vCPUs (Intel Xeon).", "Our DFT code, r²SCAN single point with band energies (4 atoms, 2,744 k-points, bands at 256 k-points, spin-polarised): 16 s on 16 vCPUs (Intel Xeon).", "Our DFT code, r²SCAN single point with density of states (4 atoms, 1,728 k-points, spin-polarised): 37 s on 4 vCPUs (Intel Xeon).", "Our DFT code, r²SCAN+SOC single point with density of states (4 atoms, 1,728 k-points): 20 s on 16 vCPUs (Intel Xeon).", "Together these used 67 vCPU-minutes."]}}